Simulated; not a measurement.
{"formula": "Fe3C", "space_group": "Pnma", "property": "electric field gradients and quadrupole couplings", "method": {"name": "r²SCAN", "program": "dft", "known_error": "In our tests on 74 crystals, none a known magnet or with a U, 83 quadrupole couplings lay typically 10% from the measured ones, but small ones can be far off, and in four salts with nearly degenerate d orbitals Fe's Mössbauer splittings were mostly 1.6 to 3 times too large."}, "notes": ["The gradients are for atoms at rest. Vzz is the tensor's principal value of largest size. A site's number counts its element's sites in the structure's order.", "The gradients are those of the magnetic state, whose order, uneven filling of the orbitals or slight distortion can give a site a gradient or an asymmetry that the structure's symmetry forbids. Where it makes a site's atoms differ, the largest is given.", "The remaining notes are on the crystal's structure and ground state.", "A real form can lie above another if it is made at high pressure or temperature. DFT can also misrank two forms, as r²SCAN puts rutile above anatase, and hcp Co above bcc.", "r²SCAN puts the magnetic metals Cr, Fe and Co too low in energy beside many of their compounds, so one that has been made can seem unstable, most of all where that element is among its competing phases.", "r²SCAN can give a metal moments that are too large, or that the real one lacks, and can choose the wrong order."], "caution": "Some of these results are doubtful; see the notes after them.", "structure": {"cell": {"a": 5.172, "b": 6.53, "c": 4.559}, "sites": [["Fe", "4c", 0.0394, 0.25, 0.1654], ["Fe", "8d", 0.1748, 0.0618, 0.6631], ["C", "4c", 0.3738, 0.25, 0.9386]], "relaxed_in": "r²SCAN", "starting_structure": "a measured one from the Crystallography Open Database"}, "values": {"sites": {"Fe1": {"Vzz_1e21_V_per_m2": 3.78, "asymmetry": 0.47}, "Fe2": {"Vzz_1e21_V_per_m2": -1.38, "asymmetry": 0.81}, "C": {"Vzz_1e21_V_per_m2": -0.86, "asymmetry": 0.51, "Vzz_axis": "at 41° to its shortest bond (to Fe)"}}}, "ground_state": {"method": "r²SCAN", "program": "dft", "energy_above_hull_meV_per_atom": 157, "magnetic_order": "ferromagnetic"}, "notes_on_the_results": {"notes": ["By Löwdin's projections, C's p orbital along the axis of Vzz holds 1.23 electrons, and the two across it 1.20 each on average. These counts move charge from anions to cations, so they compare only between sites with like neighbours, and to about 0.03 electron. In our tests an imbalance of under 0.2 electron followed the gradient poorly.", "At Fe1 and Fe2, a coarser mesh of k-points may change the gradient by up to a quarter, or by 0.04 × 10²¹ V/m² where it is small.", "Where the asymmetry is near 1, Vzz's sign and axis say little.", "The remaining notes are on the crystal's structure and ground state.", "Another structure of this formula, one from the Materials Project in space group P6_322, lies 8 meV per atom below the crystal."]}, "run_times": {"this_property": ["r²SCAN single point with electric field gradients, 2 runs (16 atoms, spin-polarised): 46 s (560 k-points) and 90 s (1,260 k-points) on 16 vCPUs (AMD EPYC).", "r²SCAN single point (16 atoms, 560 k-points, spin-polarised): 54 s on 16 vCPUs (AMD EPYC).", "Together these used 51 vCPU-minutes."]}}